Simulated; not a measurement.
{"formula": "Na4Ti5O12", "space_group": "C2/m", "property": "band gap under pressure", "method": {"name": "r²SCAN, from cells of slightly less and more volume with the shape and atoms relaxed, at 0 K", "program": "dft", "known_error": "In our tests of r²SCAN on nine mostly stiff crystals without moments, the gap's dE/d ln V was on average 1.0 eV from the measured one and its dE/dP 7 meV per GPa, though a soft crystal's error per GPa can be many times that."}, "notes": ["The remaining notes are on the crystal's structure and ground state.", "In a wide-gap oxide of Ti, V, Nb, Ta, Mo or W, the gap in r²SCAN is typically 0 to 15% below the measured edge of absorption, by our tests."], "caution": "Some of these results are doubtful; see the notes after them.", "values": {"gap_slope_with_pressure_meV_per_GPa": -13.5, "gap_slope_with_log_volume_eV": 1.15, "least_direct_gap_slope_with_log_volume_eV": 0.73, "hydrostatic_bulk_modulus_GPa": 85.0}, "structure": {"cell": {"a": 26.535, "b": 2.957, "c": 6.245, "beta": 94.55}, "sites": [["Na", "4i", 0.0803, 0, 0.3849], ["Na", "4i", 0.1919, 0, 0.6006], ["Ti", "2a", 0, 0, 0], ["Ti", "4i", 0.2074, 0, 0.1077], ["Ti", "4i", 0.4034, 0, 0.1467], ["O", "4i", 0.0486, 0, 0.7784], ["O", "4i", 0.1351, 0, 0.0127], ["O", "4i", 0.282, 0, 0.1106], ["O", "4i", 0.2932, 0, 0.7004], ["O", "4i", 0.3768, 0, 0.3882], ["O", "4i", 0.4592, 0, 0.8703]], "relaxed_in": "r²SCAN", "starting_structure": "a calculated one from the Open Quantum Materials Database"}, "ground_state": {"method": "r²SCAN", "program": "dft", "energy_above_hull_meV_per_atom": 19, "band_gap_eV": 3.37, "magnetic_order": "none"}, "notes_on_the_results": {"notes": ["With 2% less and more volume (steps of 0.02 in ln V), and the shape and atoms relaxed, the pressure changes by +1.80 and −1.60 GPa, which is a bulk modulus of 85.0 GPa. Each 1% of volume changes a by 0.30%, b by 0.14% and c by 0.56%, and the angles too.", "The r²SCAN gap changes by −22 meV when squeezed and by +24 meV when stretched, so dE/d ln V is 1.15 eV and dE/dP is −13.5 meV per GPa.", "The least direct gap changes by −14 meV when squeezed and by +15 meV when stretched, so its dE/d ln V is 0.73 eV and its dE/dP is −8.6 meV per GPa.", "A slope of under 1 eV in the volume is within the method's error, so even its sign is unsure.", "The remaining notes are on the crystal's structure and ground state.", "The crystal lies 19 meV per atom above another structure of this formula, one from the Materials Project in space group P-3."]}, "run_times": {"this_property": ["r²SCAN relaxation in a fixed cell, 7 runs (21 atoms, 225 k-points): from 15 s (2 steps) to 54 s (7 steps) on 16 vCPUs (AMD EPYC), summing to 3.8 min.", "r²SCAN single point with band energies, 3 runs (21 atoms, 60 k-points, bands at 43 k-points): 7 to 8 s each on 16 vCPUs (AMD EPYC), summing to 22 s.", "Together these used 66 vCPU-minutes."]}}